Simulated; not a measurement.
{"formula": "InGa3O6", "space_group": "P-1", "property": "phonon spectrum", "method": {"name": "harmonic phonons by finite displacements in r²SCAN", "program": "The DFT code for the forces and phonopy 4.13 for the interpolation, with our own scripts for the force constants and sums", "known_error": "In our tests of r²SCAN on insulators without moments, the highest optical frequency at Γ, without any longitudinal shift, was typically 1.3% from the measured one (91 crystals) and the entropy at 298 K 1.2% (62), with nine in ten within about 6 and 4%, but one soft polar mode was 30% too low."}, "notes": ["The force constants are from frozen waves at 8 distinct wavevectors, on a superlattice that is at least 12 Å across.", "The LO–TO splitting is from Born charges and ε∞ found by perturbation theory with r²SCAN.", "The optical frequencies at Γ are without the shift of the longitudinal modes.", "The sums over the modes are given whether or not the crystal survives to each temperature, and leave out anharmonicity and thermal expansion.", "An instability between the calculated wavevectors could be missed, as could a weak one to a uniform strain.", "The Debye temperature is that of a Debye spectrum with the same mean frequency, and can lie far from the usual one, which rests on the sound waves.", "The dispersion's lines are in the reciprocal axes of the conventional cell, and run from Γ up to the wave that doubles the primitive cell. A point with * is interpolated, which is least sure for the lowest branches, and can make a real mode imaginary. At ζ = 0 the longitudinal modes have their shift for that direction.", "Wavevectors q are in the reciprocal axes of the conventional cell.", "The remaining notes are on the crystal's structure and ground state.", "The gap in r²SCAN is typically 20 to 30% too narrow, by our tests."], "structure": {"cell": {"a": 6.289, "b": 6.498, "c": 6.677, "alpha": 72, "beta": 61.95, "gamma": 75.79}, "sites": [["In", "2i", 0.0768, 0.3118, 0.195], ["Ga", "2i", 0.1081, 0.1729, 0.7089], ["Ga", "2i", 0.4052, 0.8117, 0.2941], ["Ga", "2i", 0.4222, 0.6883, 0.8169], ["O", "2i", 0.0628, 0.6664, 0.0614], ["O", "2i", 0.1295, 0.9665, 0.2635], ["O", "2i", 0.2392, 0.3233, 0.4042], ["O", "2i", 0.3013, 0.6778, 0.6035], ["O", "2i", 0.3683, 0.0101, 0.7688], ["O", "2i", 0.4555, 0.3527, 0.9321]], "relaxed_in": "r²SCAN", "starting_structure": "an ordered model of a disordered alloy, made by putting other elements into a structure from the Materials Project or the Crystallography Open Database and relaxing it with the learned potential PET-OMat"}, "values": {"has_imaginary_modes": false, "highest_frequency_cm-1": 788, "optical_frequencies_at_gamma_cm-1": [85, 107, 113, 123, 133, 138, 141, 144, 159, 165, 178, 184, 188, 194, 200, 235, 253, 253, 267, 278, 282, 285, 310, 310, 320, 324, 329, 335, 339, 357, 386, 387, 390, 402, 434, 445, 458, 465, 482, 525, 567, 576, 579, 587, 598, 603, 620, 622, 629, 638, 641, 685, 694, 713, 724, 729, 740], "highest_longitudinal_frequency_at_gamma_cm-1": 779, "frequencies_at_zone_boundary_cm-1": {"q = (0, 0, 1/2)": [62, 78, 91, 101, 115, 122, 130, 137, 141, 143, 154, 158, 158, 177, 177, 195, 202, 218, 220, 243, 246, 257, 263, 292, 301, 311, 314, 320, 324, 326, 337, 345, 354, 374, 379, 394, 419, 446, 448, 459, 468, 474, 529, 574, 578, 590, 591, 601, 605, 617, 625, 631, 660, 674, 680, 691, 716, 725, 730, 788], "q = (0, 1/2, 0)": [63, 81, 90, 90, 113, 117, 127, 129, 137, 144, 150, 161, 167, 180, 185, 189, 192, 205, 217, 228, 251, 270, 280, 281, 296, 305, 310, 314, 328, 333, 339, 340, 359, 389, 391, 391, 433, 453, 463, 464, 478, 485, 524, 575, 577, 587, 594, 598, 610, 620, 622, 629, 640, 683, 686, 696, 713, 723, 737, 751], "q = (0, 1/2, 1/2)": [71, 80, 108, 113, 119, 124, 126, 133, 135, 142, 150, 156, 160, 180, 190, 201, 202, 219, 224, 240, 244, 248, 255, 289, 293, 311, 315, 318, 324, 328, 336, 351, 357, 367, 381, 390, 412, 437, 457, 459, 470, 472, 528, 572, 573, 580, 595, 597, 607, 617, 625, 630, 660, 680, 683, 695, 724, 727, 731, 770], "q = (1/2, 0, 1/2)": [82, 88, 95, 110, 114, 118, 130, 135, 151, 151, 173, 173, 184, 195, 208, 212, 216, 219, 225, 241, 242, 253, 264, 269, 274, 285, 302, 302, 316, 324, 343, 354, 369, 384, 395, 402, 412, 428, 432, 433, 496, 522, 548, 554, 567, 570, 578, 589, 612, 627, 638, 641, 662, 681, 687, 703, 717, 732, 742, 756], "q = (1/2, 0, 0)": [88, 89, 99, 103, 116, 122, 135, 145, 154, 165, 170, 172, 179, 189, 202, 208, 210, 224, 226, 236, 237, 255, 266, 269, 277, 283, 303, 305, 315, 329, 338, 347, 375, 387, 400, 406, 416, 426, 432, 438, 491, 522, 528, 551, 563, 577, 596, 608, 612, 612, 634, 640, 662, 673, 691, 715, 722, 730, 743, 746], "q = (1/2, 1/2, 0)": [93, 105, 106, 113, 123, 124, 134, 136, 145, 148, 165, 179, 189, 193, 208, 215, 216, 227, 232, 242, 244, 248, 252, 261, 264, 287, 303, 305, 312, 330, 340, 349, 369, 370, 379, 389, 419, 422, 438, 446, 496, 524, 536, 554, 567, 570, 579, 585, 623, 634, 635, 647, 662, 676, 698, 701, 715, 727, 744, 745], "q = (1/2, 1/2, 1/2)": [94, 102, 109, 111, 118, 135, 143, 147, 148, 162, 168, 175, 180, 198, 199, 204, 215, 222, 234, 238, 248, 254, 255, 264, 273, 273, 300, 303, 322, 325, 337, 344, 370, 375, 381, 392, 417, 433, 438, 446, 493, 518, 521, 554, 570, 573, 582, 595, 625, 632, 643, 644, 656, 666, 700, 716, 718, 726, 740, 741]}, "dispersion_cm-1": {"(ζ, 0, 0)": {"ζ = 0": [0, 0, 0, 85, 107, 113, 123, 133, 138, 141, 144, 159, 165, 178, 184, 188, 194, 204, 241, 253, 253, 267, 279, 282, 286, 310, 319, 324, 329, 335, 338, 345, 357, 387, 387, 390, 403, 434, 445, 463, 482, 514, 530, 576, 579, 587, 591, 598, 603, 621, 622, 638, 641, 685, 686, 701, 722, 724, 740, 752], "ζ = 1/4*": [53, 57, 88, 100, 114, 126, 129, 138, 148, 150, 154, 159, 165, 180, 185, 192, 204, 213, 236, 240, 253, 260, 276, 279, 287, 301, 312, 317, 319, 327, 338, 349, 367, 385, 394, 395, 405, 428, 442, 455, 486, 519, 528, 562, 567, 581, 597, 604, 610, 618, 626, 635, 653, 679, 689, 710, 719, 730, 739, 751], "ζ = 1/2": [88, 89, 99, 103, 116, 122, 135, 145, 154, 165, 170, 172, 179, 189, 202, 208, 210, 224, 226, 236, 237, 255, 266, 269, 277, 283, 303, 305, 315, 329, 338, 347, 375, 387, 400, 406, 416, 426, 432, 438, 491, 522, 528, 551, 563, 577, 596, 608, 612, 612, 634, 640, 662, 673, 691, 715, 722, 730, 743, 746]}, "(0, ζ, 0)": {"ζ = 0": [0, 0, 0, 85, 107, 113, 123, 133, 138, 141, 144, 159, 165, 178, 184, 188, 194, 202, 252, 253, 263, 267, 278, 282, 285, 310, 311, 321, 324, 335, 338, 342, 357, 387, 390, 390, 434, 445, 457, 464, 482, 493, 527, 576, 579, 587, 594, 600, 603, 621, 622, 629, 641, 685, 685, 694, 714, 724, 740, 746], "ζ = 1/4*": [40, 49, 75, 93, 103, 113, 124, 131, 134, 147, 149, 154, 168, 178, 183, 190, 194, 204, 236, 246, 253, 265, 281, 282, 291, 307, 311, 316, 327, 334, 337, 342, 358, 388, 388, 392, 433, 447, 461, 463, 480, 491, 526, 575, 578, 588, 590, 601, 608, 620, 622, 629, 641, 684, 685, 695, 714, 724, 738, 749], "ζ = 1/2": [63, 81, 90, 90, 113, 117, 127, 129, 137, 144, 150, 161, 167, 180, 185, 189, 192, 205, 217, 228, 251, 270, 280, 281, 296, 305, 310, 314, 328, 333, 339, 340, 359, 389, 391, 391, 433, 453, 463, 464, 478, 485, 524, 575, 577, 587, 594, 598, 610, 620, 622, 629, 640, 683, 686, 696, 713, 723, 737, 751]}, "(0, 0, ζ)": {"ζ = 0": [0, 0, 0, 85, 107, 114, 123, 133, 138, 142, 144, 159, 166, 178, 184, 189, 194, 224, 251, 253, 260, 267, 278, 282, 287, 310, 310, 321, 324, 330, 335, 339, 357, 387, 390, 390, 434, 444, 445, 458, 465, 482, 526, 576, 579, 587, 598, 603, 618, 622, 622, 629, 641, 676, 685, 695, 713, 724, 740, 779], "ζ = 1/4*": [41, 45, 90, 106, 108, 118, 122, 131, 137, 142, 144, 156, 164, 169, 177, 193, 213, 219, 232, 246, 257, 265, 274, 281, 297, 310, 311, 316, 323, 330, 338, 343, 356, 379, 386, 392, 428, 445, 447, 460, 464, 479, 527, 575, 578, 588, 596, 603, 604, 620, 625, 629, 664, 672, 677, 688, 721, 726, 731, 784], "ζ = 1/2": [62, 78, 91, 101, 115, 122, 130, 137, 141, 143, 154, 158, 158, 177, 177, 195, 202, 218, 220, 243, 246, 257, 263, 292, 301, 311, 314, 320, 324, 326, 337, 345, 354, 374, 379, 394, 419, 446, 448, 459, 468, 474, 529, 574, 578, 590, 591, 601, 605, 617, 625, 631, 660, 674, 680, 691, 716, 725, 730, 788]}}, "density_of_states": {"bin_width_cm-1": 40, "percent_of_modes": [0, 2, 6, 10, 8, 7, 7, 7, 7, 6, 4, 4, 2, 3, 8, 7, 3, 5, 5, 1]}, "mean_frequency_cm-1": 376, "mean_frequency_by_element_cm-1": {"In": 180, "Ga": 243, "O": 475}, "debye_temperature_of_the_mean_frequency_K": 721, "widest_gap_cm-1": 0, "zero_point_energy_meV_per_atom": 69.9, "vibrational_free_energy_meV_per_atom": {"50 K": 70, "100 K": 69, "200 K": 60, "298 K": 45, "600 K": -37, "1000 K": -201}, "vibrational_entropy_J_per_K_mol_atoms": {"50 K": 1.0, "100 K": 4.2, "200 K": 11.6, "298 K": 18.3, "600 K": 33.1, "1000 K": 45.1}, "isochoric_heat_capacity_J_per_K_mol_atoms": {"50 K": 2.4, "100 K": 7.3, "200 K": 14.5, "298 K": 18.6, "600 K": 22.9, "1000 K": 24.2}, "isochoric_specific_heat_at_298_K_J_per_g_K": 0.443, "mean_on_site_force_constant_N_per_m": {"In": 299, "Ga": 324, "O": 244}, "rms_displacement_along_one_axis_at_298_K_Å": {"In": 0.066, "Ga": 0.066, "O": 0.076}, "rms_displacement_along_one_axis_at_0_K_Å": {"In": 0.033, "Ga": 0.036, "O": 0.053}, "rms_displacement_by_axis_at_298_K_Å": {"In": {"a": 0.057, "b": 0.068, "c": 0.07}, "Ga": {"a": 0.062, "b": 0.07, "c": 0.064}, "O": {"a": 0.07, "b": 0.08, "c": 0.076}}}, "ground_state": {"method": "r²SCAN", "program": "dft", "energy_above_hull_meV_per_atom": 12, "magnetic_order": "none"}, "notes_on_the_results": {"notes": ["The zone's boundary is listed only where a wave doubles the cell. The softest mode there has 47% of its kinetic energy on Ga, 39% on In and 14% on O, and moves the atoms mostly along b. In moves furthest.", "The spectrum has no gap wider than 6 cm⁻¹."]}, "run_times": {"this_property": ["r²SCAN single point, 271 runs: from 7 s (20 atoms, 96 k-points) to 29 s (40 atoms, 48 k-points) on 16 vCPUs (AMD EPYC), summing to 90 min.", "r²SCAN DFPT permittivity and Born charges with their ground state (20 atoms, 80 k-points, further k-points of its own for the field's response): 96 s on 16 vCPUs (AMD EPYC).", "phonopy, phonon spectrum and thermal properties from given force constants (20 atoms): 10 s on 4 vCPUs (AMD EPYC).", "phonopy, phonon density of states from given force constants (20 atoms): 5 s on 4 vCPUs (AMD EPYC).", "phonopy, phonon dispersion from given force constants (20 atoms): 2 s on 4 vCPUs (Intel Xeon).", "Together these used 24 vCPU-hours."]}}